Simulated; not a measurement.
{"formula": "CaPd4Ag8", "space_group": "I4/mmm", "property": "optical response and colour of a metal", "method": {"name": "r²SCAN", "program": "dft", "known_error": "In our tests on 21 metals, its reflectance near 633 nm missed the measured one by 4 percentage points in the median, but by 19 to 28 in copper, TiN and AuAl₂, and in an earlier test by 38 in VN."}, "notes": ["The spectrum is that of independent particles, without local fields or spin–orbit coupling. The free electrons' damping isn't calculated, but taken as 0.1 eV. The transitions between bands are smeared by 0.1 eV, and their lifetimes, which would smooth peaks and dips, are left out.", "A reflectance is a flat surface's at normal incidence, and the colour is that of its mirror reflection in daylight. They and ε are means over polarisations. The film is free-standing and has that mean ε, and the sunlight is AM1.5G. The sphere is far smaller than the wavelength, and a value for a range is a mean over photon energy.", "r²SCAN puts the filled d bands of Ag too high, so any transitions from them begin too low, in a true metal by some tenths of an eV.", "The lowest plasmon is taken as the first energy at which ε₁ rises through zero with an ε₂ under 2, or under 5 if that zero is sharp."], "structure": {"cell": {"a": 9.288, "c": 5.437}, "sites": [["Ca", "2a", 0, 0, 0], ["Pd", "8f", 0.25, 0.25, 0.25], ["Ag", "8i", 0.3472, 0, 0], ["Ag", "8j", 0.2806, 0.5, 0]], "relaxed_in": "r²SCAN", "starting_structure": "a calculated one from the Alexandria database"}, "values": {"unscreened_plasma_energy_of_free_electrons_eV": 5.42, "least_unscreened_plasma_energy_over_polarisations_eV": 5.36, "polarisation_of_plasmon_and_onset": "none, as they are those of the mean ε", "lowest_plasmon_eV": null, "interband_onset_eV": null, "reflectance_percent": {"450 nm": 50, "550 nm": 54, "633 nm": 58, "650 nm": 59}, "permittivity_at_633_nm": {"ε1": -6.2, "ε2": 11}, "interband_ε2": {"0.5 eV": 70, "0.75 eV": 50, "1 eV": 29, "1.25 eV": 16, "1.5 eV": 11, "2 eV": 11, "3 eV": 8.5, "5 eV": 3.6}, "plasmonic_quality_−ε1/ε2_at_633_nm": 0.54, "colour_CIELAB": {"L*": 79, "a*": 3, "b*": 4, "C*": 5}, "sunlight_absorbed_by_an_opaque_piece_percent": 33, "daylight_through_a_10_nm_film_percent": 38, "width_of_hyperbolic_range_eV": 0.0, "absorption_of_a_small_sphere_in_water_um2_per_um3": {"400 to 700 nm": 26, "700 to 1350 nm": 5.6}, "mean_interband_ε2_from_800_to_2500_nm": 32}, "ground_state": {"method": "r²SCAN", "program": "dft", "energy_above_hull_meV_per_atom": 48, "magnetic_order": "none"}, "notes_on_the_results": {"notes": ["The free electrons' plasma energy is 5.42 eV (5.5 across c and 5.4 along c). The mean ε₁ first rises through zero at 6.94 eV, but with an ε₂ of 2.0 that is too damped to count as a plasmon. With such a loss a zero counts only if its width is under a fifth of its energy, and this one's width is 3.25 eV. The mean ε has no plasmon up to 24 eV. By axis, the lowest plasmons are: 6.96 eV across c and none under 8 eV (a zero at 6.90 eV is too damped) along c.", "The mean ε₂ of the transitions between bands is already over 1 at 0.3 eV, the lowest energy that is looked at, so no onset is given.", "The absorption of a small sphere of it in water has no strong, clear peak between 0.5 and 5 eV, but rises to 115 μm² per μm³ by 5 eV. The sphere's plasmon needs ε₁ near −3.5 and a small ε₂."]}, "run_times": {"this_property": ["r²SCAN single point with independent-particle optics (13 atoms, 256 k-points, 128-point k-mesh for the optics, 213 bands, k·p interpolation between the k-points): 4.3 min on 4 vCPUs (Intel Xeon)."]}}